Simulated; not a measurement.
{"formula": "Sr2NiPd3As4", "space_group": "P-4m2", "property": "relaxed structure and formation energy", "method": {"name": "r²SCAN", "program": "dft", "known_error": "On compounds other than oxides and halides in our tests, it missed measured formation enthalpies by 0.06 eV per atom and volumes by 1.6% on average. Its competing phases and elements may have used any of our builds. Put on one zero, their energies agreed within 0.13 meV per atom in nine of ten, but about one magnetic run in fifty ended in another state."}, "notes": ["A learned potential took the relaxation's first steps, and DFT finished it. No distortion of lower symmetry was looked for, except any that an order of spins or orbitals brings, so the crystal may be unstable against one.", "The hull is built from a list of measured and predicted phases of these elements, in the same method. Most of those were relaxed by a learned potential and then loosely by DFT, which in a few left the potential's cell as it was.", "In our tests the cohesive energies of 22 transition metals missed by 0.4 eV per atom on average, and a compound carries its elements' errors in proportion.", "The states at the Fermi level are averaged over about 0.1 eV.", "A label such as Pd1 counts that element's sites, in the structure's order.", "Our list of phases has no other structure of this formula, so none was compared."], "values": {"formation_energy_eV_per_atom": -0.769, "energy_above_hull_meV_per_atom": 51, "cohesive_energy_eV_per_atom": 3.97, "band_gap_eV": 0.0, "states_at_fermi_level_per_eV_per_atom": 0.53, "unenhanced_sommerfeld_coefficient_mJ_per_K2_per_mol_of_atoms": 1.26, "density_g_per_cm3": 7.28, "volume_Å3_per_atom": 19.45, "magnetic_order": "none", "dimensions_of_bonding": 3, "is_polar": false, "nearest_neighbours_Å": {"Ni–As": 2.51, "Pd–As": 2.51, "Sr–Ni": 3.32}, "neighbours": {"Sr": "2 Ni at 3.32 Å, 6 Pd (2 at 3.32 and 4 at 3.37 Å) and 8 As (4 at 3.35 and 4 at 3.37 Å) [1 more As at 3.69 Å]", "Ni": "4 As at 2.51 Å, 4 Pd at 3.12 Å and 4 Sr at 3.32 Å [NiAs₄ tetrahedron, angles 103 to 123°]", "Pd1": "4 As at 2.51 Å, 4 Ni at 3.12 Å and 4 Sr at 3.32 Å [PdAs₄ tetrahedron, angles 103 to 123°]", "Pd2": "5 As at 2.54 Å and 4 Sr at 3.37 Å [distorted PdAs₅ square pyramid]", "As1 and As2": "4 Pd at 2.54 Å and 4 Sr at 3.35 Å", "As3": "2 Ni at 2.51 Å, 3 Pd (2 at 2.51 and 1 at 2.54 Å) and 4 Sr at 3.37 Å"}, "lowest_mixture_of_other_formulas": [{"formula": "Sr2Pd3As3", "space_group": "Immm", "share_of_atoms": 0.8, "formation_energy_eV_per_atom": -0.951, "structure_is_by_analogy": true}, {"formula": "Ni11As8", "space_group": "P4_12_12", "share_of_atoms": 0.136, "formation_energy_eV_per_atom": -0.309, "structure_is_from": "the Materials Project"}, {"formula": "NiAs2", "space_group": "Pnnm", "share_of_atoms": 0.064, "formation_energy_eV_per_atom": -0.28, "structure_is_from": "the Materials Project"}], "energy_above_that_mixture_meV_per_atom": 51}, "structure": {"cell": {"a": 4.41, "c": 10.002}, "sites": [["Sr", "2g", 0, 0.5, 0.2482], ["Ni", "1a", 0, 0, 0], ["Pd", "1b", 0.5, 0.5, 0], ["Pd", "2g", 0, 0.5, 0.6253], ["As", "1c", 0.5, 0.5, 0.5], ["As", "1d", 0, 0, 0.5], ["As", "2g", 0, 0.5, 0.8792]], "relaxed_in": "r²SCAN", "before_relaxation": {"source": "a calculated one from the Alexandria database", "space_group": "P-4m2", "cell": {"a": 4.426, "c": 10.168}, "sites": [["Sr", "2g", 0, 0.5, 0.2457], ["Ni", "1a", 0, 0, 0], ["Pd", "1b", 0.5, 0.5, 0], ["Pd", "2g", 0, 0.5, 0.6281], ["As", "1c", 0.5, 0.5, 0.5], ["As", "1d", 0, 0, 0.5], ["As", "2g", 0, 0.5, 0.878]]}}, "notes_on_the_results": {"notes": ["Through its 8 As, Sr shares faces with 4 Sr and 5 Pd, edges with 4 Sr, 2 Ni and 2 Pd, and corners with 4 Sr, 4 Ni and 8 Pd. Through its 4 As, Ni shares edges with 4 Sr and 4 Pd, and corners with 8 Sr, 4 Ni (Ni–As–Ni 123°) and 4 Pd. Through its 4 As, Pd1 shares edges with 4 Sr and 4 Ni, and corners with 8 Sr and 8 Pd (Pd–As–Pd 119 to 123°). Through its 5 As, Pd2 shares faces with 5 Sr, edges with 4 Pd, and corners with 4 Sr, 2 Ni and 6 Pd (Pd–As–Pd 119 to 121°).", "The formation energy is relative to fcc Sr (ferromagnetic in r²SCAN, unlike the real metal; the moments lower that metal by about 8 meV per Sr atom), ferromagnetic fcc Ni, fcc Pd (ferromagnetic in r²SCAN, unlike the real metal; the moments lower that metal by about 10 meV per Pd atom) and black As (not its usual form).", "No lower state came from starting with parallel or opposed spins."]}, "run_times": {"relaxation_and_ground_state": ["The learned potential PET-OMat, first guess at the structure, which DFT may not use (10 atoms): 8 s on 4 vCPUs (AMD EPYC).", "r²SCAN single point, 9 runs (10 atoms): from 13 s (192 k-points, light settings) to 28 s (486 k-points) on 4 vCPUs (AMD EPYC), summing to 3.0 min.", "r²SCAN single point, 3 runs (20 atoms, spin-polarised, light settings): from 16 s (100 k-points) to 22 s (98 k-points) on 16 vCPUs (AMD EPYC), summing to 58 s.", "r²SCAN relaxation (10 atoms, 196 k-points, 5 steps): 30 s on 4 vCPUs (AMD EPYC).", "r²SCAN single point with band energies (10 atoms, 256 k-points, bands at 126 k-points): 16 s on 16 vCPUs (AMD EPYC).", "Together these used 34 vCPU-minutes."]}}